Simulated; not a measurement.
{"formula": "La2YRh2", "space_group": "P4/mbm", "property": "orbital make-up of the electronic states", "method": {"name": "r²SCAN, with Löwdin's projections of the states", "program": "our DFT code", "known_error": "In our tests on 61 crystals, our DFT code and VASP agreed within 0.05 eV on a centre and 1 point on a share nine times in ten, but another choice of orbitals often changes a share by 10 to 60% of itself, and typically moves a centre by 0.1 eV, or by 0.3 for an early metal's d and 0.7 for a metal's p."}, "notes": ["Our DFT code projects the states on free atoms' orbitals, made orthogonal by Löwdin's method, and our own script averages over energy, so counts and shares are approximate.", "A shell's centre is the mean energy of the middle 80% of its filled states, over all its element's atoms, and its marks are the means around their 10% and 90% points. Its count includes its share of the bonds, so a formally empty shell has one too.", "Energies are from the Fermi level, and states are counted down to −12 eV, or −17 for La 5d and Y 4d. A shell may have gaps between its marks, so its centre is a mean and needn't be a level. Weight in a distant band can pull a mark far out, and the centre too.", "Densities of states are of both spins, and are converged to about 5%, except beside narrow peaks and in dips. Those at the Fermi level are averaged over about 0.1 eV, so beside a steep edge they take in its tail.", "The rest of the states lies in shells that aren't named, such as most elements' outer s, or in no orbital, as between the atoms. Most metals' empty p shells aren't projected on, so their neighbours' counts and shares take in part of that weight.", "The d shells of La and Y are wide enough to take in part of the neighbours' states, so their weight in the filled states and at the Fermi level can be too high.", "The f shell of La is empty in the free atom, so its count is mixed in from other states, and its weight in the filled states and at the Fermi level depends much on the projection."], "structure": {"cell": {"a": 7.796, "c": 4.139}, "sites": [["La", "4g", 0.1602, 0.6602, 0], ["Y", "2b", 0, 0, 0.5], ["Rh", "4h", 0.3517, 0.8517, 0.5]], "relaxed_in": "r²SCAN", "starting_structure": "a calculated one from the Alexandria database"}, "values": {"filled_shells": {"La 5d": {"electrons_per_atom": 2.1, "centre_eV": -2.16, "lower_mark_eV": -3.3, "upper_mark_eV": -0.4}, "La 4f": {"electrons_per_atom": 0.2, "centre_eV": -1.74, "lower_mark_eV": -2.8, "upper_mark_eV": -0.4}, "Y 4d": {"electrons_per_atom": 1.8, "centre_eV": -1.83, "lower_mark_eV": -3.6, "upper_mark_eV": -0.3}, "Rh 4d": {"electrons_per_atom": 8.4, "centre_eV": -2.28, "lower_mark_eV": -3.1, "upper_mark_eV": -1.4}}, "states_at_the_fermi_level_per_eV_per_atom": 0.88, "mean_states_per_eV_per_atom_in_ranges_from_the_fermi_level": {"−1.5 to 0 eV": 0.66, "−0.3 to 0 eV": 0.57, "0 to 0.3 eV": 0.68, "0 to 1.5 eV": 1.12}, "shares_at_the_fermi_level_percent": {"La 5d": 39, "Y 4d": 24, "Rh 4d": 14, "La 4f": 5, "the rest": 18}, "states_at_the_fermi_level_per_eV_per_atom_of_its_element": {"La 5d": 0.86, "La 4f": 0.1, "Y 4d": 1.07, "Rh 4d": 0.32}}, "ground_state": {"method": "r²SCAN", "program": "our DFT code", "energy_above_hull_meV_per_atom": 77, "magnetic_order": "none"}, "notes_on_the_results": {"notes": ["Within 1.5 eV of the Fermi level the density of states, per eV and atom and averaged over about 0.1 eV, is highest (1.73) at +1.25 eV. Within 1.5 eV of the Fermi level it is lowest (0.23) at −0.35 eV."]}, "run_times": {"this_property": ["Our DFT code, r²SCAN single point with density of states (10 atoms, 225 k-points, 1,296-point k-mesh for the density of states): 28 s on 16 vCPUs (AMD EPYC)."]}}